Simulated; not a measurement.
{"formula": "SrCuN", "space_group": "Pnma", "property": "large polarons", "method": {"name": "r²SCAN, by Fröhlich's model and Feynman's solution of it, from the band masses, the Born charges and the vibrations at Γ", "program": "dft", "known_error": "In our tests on six simple semiconductors and halides, the electrons' coupling lay within 20% of the value that follows from measurements in five (listed by Devreese, arXiv:cond-mat/0004497) and was half of it in CuCl (whose measured phonon we took from memory), and holes, edges of d or f bands and compounds of Pb, Bi or Po weren't tested."}, "notes": ["Masses are in electron masses, at the polar phonons' energy from each band edge, and α is the Fröhlich coupling. The model leaves out short-range forces, which can trap a carrier whatever its α."], "caution": "Some of these results are doubtful; see the notes after them.", "values": {"electron_frohlich_coupling": 0.517, "electron_polaron_binding_meV": 18, "electron_polaron_mass_m_e": 0.31, "hole_frohlich_coupling": 1.44, "hole_polaron_binding_meV": 51, "hole_polaron_mass_m_e": 3.0, "mean_longitudinal_polar_phonon_meV": 35}, "structure": {"cell": {"a": 9.035, "b": 13.188, "c": 5.362}, "sites": [["Sr", "4c", 0.0199, 0.25, 0.0032], ["Sr", "8d", 0.1613, 0.5863, 0.5169], ["Cu", "4a", 0, 0, 0], ["Cu", "8d", 0.176, 0.1572, 0.5166], ["N", "4c", 0.2557, 0.25, 0.2878], ["N", "8d", 0.0868, 0.0803, 0.7611]], "relaxed_in": "r²SCAN", "starting_structure": "a measured one from the Crystallography Open Database"}, "ground_state": {"method": "r²SCAN", "program": "dft", "energy_above_hull_meV_per_atom": 0, "magnetic_order": "none"}, "notes_on_the_results": {"notes": ["ε∞ is 9.00 and ε₀ is 15.6, and 1/ε∞ − 1/ε₀, as a mean over directions, is 0.0473. The longitudinal polar modes that screen most lie between 19 and 94 meV. One mean stands for them only roughly.", "Electrons, at Γ: the conductivity mass is 0.28, and α uses ⟨√m⟩² = 0.28. Summed over the polar modes, α is 0.52, and with a mean phonon of 35 meV the length √(ħ/2mω) is 19.7 Å. The polaron is bound by 18.3 meV, and its mass is 0.31.", "Holes, at Γ: the conductivity mass is 2.2, and α uses ⟨√m⟩² = 2.2. Summed over the polar modes, α is 1.44, and with a mean phonon of 35 meV the length √(ħ/2mω) is 7.1 Å. The polaron is bound by 51.4 meV, and its mass is 3.0. With the band's anisotropy, the coupling adds to the polaron's mass, to first order, as α = 1.60 would in a round band. By direction and band, the masses run from about 1.4 to 4.8 or more, so one mass stands for them only roughly.", "Each band within 0.12 eV of an edge is calculated out to 0.4 Å⁻¹ from it, and interpolated smoothly between the calculated directions. The conductivity mass is from the carriers' mean squared speed in those bands, by Boltzmann's weights. Their kT is set to two fifths of the phonons' energy, so that a parabolic band's current would be carried at that energy.", "For the coupling and the range of masses, a band is taken as a parabola in each direction, which understates α and the polaron's mass where it flattens further out. Where it doesn't reach the phonons' energy, the parabola is fitted where it comes nearest to that, and is rough. In the coupling, a split-off band counts by its Boltzmann factor at 300 K, or is left out if it's over 0.04 eV away and flat in some direction. A polaron's mass is the conductivity mass times the factor that Feynman's whole solution gives for the ellipsoid that best fits its band.", "With so narrow a calculated gap, ε∞ and a light band's mass can be far off, and the polarons' values with them.", "The remaining notes are on the crystal's structure and ground state.", "In r²SCAN, a gap as narrow as this crystal's is often half the real one, or less."]}, "run_times": {"this_property": ["r²SCAN DFPT Γ-point phonons, permittivity and Born charges with their ground state (36 atoms, 60 k-points, further k-points of its own for the field's response): 17 min on 16 vCPUs (Intel Xeon).", "r²SCAN single point with band energies, 2 runs (36 atoms, 36 k-points): 22 s (bands at 4 k-points) and 76 s (bands at 56 k-points) on 16 vCPUs (Intel Xeon).", "Together these used 4.9 vCPU-hours."]}}